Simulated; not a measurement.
{"material": "amorphous SiO₂/largely crystalline HfO₂ with an oxide layer of 75% Ge and 25% Y", "family": "dipole layers between amorphous silica and largely crystalline hafnia", "design": {"dopant": "Ge", "codopant": "Y", "share": 25}, "added_cations_1e14_per_cm2": {"Ge": 5.44, "Y": 1.81}, "method": "Learned potentials made this structure. NEP89 quenched the two films, and PET-MAD relaxed them, and then, with every mass set to 25 u, melted the middle of the stack at 5000 K, held it at 3200 K for 4.5 ps, cooled it to 1400 K in 9 ps and then to 100 K, and relaxed it. r²SCAN at 500 eV (PAW, Γ point, dipole correction) then relaxed it for up to 12 steps, towards 0.12 eV/Å. Atoms tagged 0 stayed where the potentials put them, and those tagged 2 moved as one body. The undoped stacks' and crystalline oxides' values were calculated beforehand in the DFT code, with the same PAW files. A threshold shift is the vacuum step of a blank, which is the same stack with a layer of HfO₂, less this stack's.", "check_against_measurements": "This method missed its check: for six elements, differences between mean shifts were 0.32 V off, where 0.25 was allowed and predicting no change gives 0.44. That supports a large change's direction, and not its size. The other quantities are unchecked. No measured shift was compared for Ge. Measured with Y alone, in other stacks: −0.14 V for 0.1 nm of its oxide, and −0.22 V for 0.7 nm (Zheng et al., IEEE Transactions on Electron Devices, 2022).", "limits": "There is no silicon channel, gate metal or fixed charge, and the layer was put at the interface by hand. The potentials have no explicit long-range electrostatics. PET-MAD's energies favour large dipoles more than r²SCAN's do, so it probably exaggerates differences between layers. The slab's free faces can set its gap. The melt's height is fixed by an assumed volume for each oxide, which the added thickness mostly repeats.", "note": "This is one small glass. Its step scatters from glass to glass by 0.6 to 1.2 V, depending on the layer, so only the mean of many is a prediction. A state's shares are as the DFT code divides it among the atoms, and another division would give other shares.", "zero_of_the_shifts": "The blank only adds HfO₂ to HfO₂, which should shift nothing, yet its vacuum step lies 0.26 ± 0.05 V from that of the stack with no layer, for an unknown cause. So the zero of these shifts is unsure by about that much, and those from the blank were mostly more negative than the measured ones. This layer's mean shift is negative from the blank and positive from the stack with no layer, so the calculation doesn't show which way it moves a threshold.", "threshold_shift_of_all_cells_V": {"mean": -0.084, "standard_error": 0.071, "cells": 126, "mean_from_the_stack_with_no_layer": 0.177}, "r2SCAN": {"vacuum_step_hafnia_less_silica_eV": -1.646, "slab_gap_eV": 4.29, "highest_filled_state_shares": {"O": 0.95, "Si": 0.0, "Hf": 0.04, "Ge": 0.0, "Y": 0.0}, "lowest_empty_state_shares": {"O": 0.39, "Si": 0.0, "Hf": 0.55, "Ge": 0.06, "Y": 0.0}, "threshold_shift_V": 0.73, "largest_force_left_eV_per_angstrom": 0.119, "dopants": {"Ge": {"effective_coordination_number": 3.93, "oxygen_bond_angstrom": 1.756, "share_of_its_oxygens_on_Si": 0.35, "share_of_its_oxygens_on_Hf": 0.57}, "Y": {"effective_coordination_number": 4.82, "oxygen_bond_angstrom": 2.241, "share_of_its_oxygens_on_Si": 0.44, "share_of_its_oxygens_on_Hf": 0.44}}, "Si_O_Si_bridges": 41, "oxygens_on_one_Si": 15, "O_O_bonds": 0}, "structure_from_the_learned_potentials": {"cell_angstrom": [10.5, 10.5, 30.0], "elements": "O O O O O O O O O O Si O O Si O Si O Si Si Si O O Si O Si Si O O O O O O O O O Si Si Si Si O O O O Si Si Si Si O O O O O O Si O Si Si Si O Si Si O O O Si O O O O O O O O O Hf O O Hf O O O O Hf Hf O Hf Hf O O O O O O O Hf Hf Hf O O O Hf O O O O Hf O O O O O Hf Hf O O O O Hf O O O Hf Hf O O Hf Hf O O O Hf O Hf O O Hf Hf O Hf O Hf O O O O O O Ge Ge O Ge O Ge Ge Ge O O O Y O O Y O O O O O", "tags": "11111101011001100110110011000111111010000000110010101101010001010100000021221212222211112112111112211221111222121222221121212211222221111121221111111111111111111111111", "positions_angstrom": [[1.754, 5.396, 12.133], [3.63, 6.958, 13.351], [0.286, 0.54, 13.83], [1.642, 0.474, 9.959], [9.921, 4.617, 11.312], [0.338, 3.647, 13.643], [4.453, 9.65, 7.159], [6.52, 5.746, 16.76], [8.537, 1.467, 6.71], [8.822, 6.995, 11.117], [3.306, 5.746, 12.267], [7.376, 3.233, 5.397], [0.946, 4.693, 7.399], [3.884, 2.854, 12.6], [5.883, 0.049, 10.98], [6.876, 3.673, 9.321], [5.668, 2.308, 6.922], [6.092, 2.206, 14.396], [1.87, 1.976, 10.569], [7.638, 4.477, 6.438], [7.512, 4.727, 10.354], [6.957, 2.124, 9.817], [7.037, 1.801, 6.182], [3.736, 7.984, 9.218], [9.741, 6.651, 18.873], [0.129, 10.336, 9.852], [4.227, 7.091, 6.811], [0.634, 2.072, 6.99], [2.06, 8.692, 7.292], [1.37, 8.787, 13.027], [4.036, 4.445, 12.899], [3.984, 6.0, 10.832], [7.171, 1.061, 14.468], [0.968, 2.037, 11.907], [10.165, 6.165, 13.478], [10.15, 5.696, 7.423], [0.019, 9.7, 12.874], [1.544, 3.213, 7.728], [5.978, 0.838, 9.569], [6.539, 0.26, 5.805], [0.088, 8.867, 9.125], [5.784, 6.479, 8.788], [7.687, 3.846, 7.936], [4.573, 2.698, 8.048], [5.409, 9.28, 11.868], [4.835, 7.068, 9.964], [0.469, 8.68, 7.543], [9.09, 5.178, 6.298], [5.707, 7.951, 10.982], [5.279, 3.87, 8.963], [6.013, 8.991, 13.341], [10.352, 9.984, 6.767], [3.347, 2.433, 11.145], [0.995, 2.134, 13.592], [9.738, 0.863, 8.897], [0.277, 4.925, 12.654], [5.798, 6.813, 7.18], [8.937, 5.541, 10.406], [4.536, 1.378, 9.004], [9.944, 0.983, 7.297], [3.575, 8.362, 7.629], [10.122, 10.125, 11.364], [6.461, 5.6, 6.351], [6.603, 3.679, 14.919], [6.073, 9.755, 7.022], [4.627, 0.023, 18.916], [9.519, 5.755, 8.916], [6.605, 8.215, 6.87], [3.15, 3.108, 7.387], [6.627, 10.364, 8.438], [1.504, 2.949, 9.316], [10.481, 7.232, 7.026], [4.56, 1.409, 22.785], [1.505, 2.423, 20.085], [1.058, 8.13, 24.175], [1.055, 9.384, 22.592], [7.531, 8.236, 15.529], [6.307, 5.545, 23.075], [6.505, 2.945, 20.497], [1.06, 6.658, 22.787], [6.306, 4.17, 24.545], [8.054, 9.386, 22.592], [9.807, 5.547, 23.075], [4.56, 2.878, 24.177], [9.241, 10.111, 16.487], [0.974, 4.275, 20.398], [6.024, 7.149, 18.356], [0.532, 5.674, 18.964], [8.057, 6.661, 22.785], [6.49, 2.803, 17.704], [6.254, 5.393, 20.944], [1.061, 4.132, 22.595], [4.683, 5.247, 18.678], [5.261, 8.156, 16.685], [3.035, 2.493, 15.939], [1.243, 8.909, 20.524], [2.624, 1.093, 19.133], [2.809, 1.73, 24.602], [2.807, 4.171, 24.553], [2.763, 0.048, 20.934], [6.065, 1.47, 19.247], [9.803, 1.732, 24.602], [2.81, 6.982, 24.603], [6.292, 8.078, 20.314], [7.572, 8.602, 18.288], [8.013, 4.406, 20.485], [4.88, 1.677, 15.434], [6.307, 9.422, 24.55], [8.058, 1.414, 22.776], [4.558, 6.66, 22.783], [2.779, 6.604, 16.869], [9.805, 0.296, 23.076], [3.159, 8.539, 17.097], [6.306, 6.979, 24.602], [9.808, 6.982, 24.601], [4.564, 9.385, 22.59], [4.555, 4.133, 22.594], [2.807, 0.296, 23.075], [0.385, 0.96, 18.291], [2.782, 7.918, 20.997], [1.057, 1.408, 22.792], [4.412, 9.073, 20.447], [4.559, 8.13, 24.175], [9.897, 0.063, 20.816], [2.808, 9.423, 24.544], [8.058, 2.88, 24.171], [4.663, 4.169, 20.483], [6.32, 0.075, 20.906], [8.058, 4.138, 22.589], [6.312, 1.729, 24.599], [8.057, 8.13, 24.176], [9.806, 4.173, 24.546], [6.31, 0.293, 23.074], [2.819, 4.966, 20.869], [8.253, 5.92, 19.081], [0.575, 0.304, 16.326], [7.894, 9.319, 20.308], [5.347, 2.288, 12.94], [1.058, 2.881, 24.179], [4.351, 4.292, 16.144], [2.808, 5.543, 23.079], [9.803, 9.423, 24.547], [9.862, 7.974, 19.944], [2.76, 2.327, 13.721], [9.41, 2.981, 19.86], [3.743, 9.16, 14.995], [7.392, 6.401, 13.405], [8.836, 7.156, 12.885], [9.679, 1.299, 19.51], [3.799, 9.506, 12.112], [8.637, 8.528, 16.82], [2.096, 9.426, 18.779], [6.125, 4.049, 16.575], [3.047, 8.688, 13.462], [3.365, 5.108, 17.476], [4.194, 2.457, 19.491], [8.054, 0.605, 19.114], [9.276, 8.79, 13.379], [5.954, 6.826, 14.761], [2.723, 0.928, 17.058], [1.109, 2.084, 15.36], [6.014, 9.954, 15.254], [2.352, 3.703, 17.519], [9.777, 5.224, 21.093], [4.233, 7.837, 18.847], [1.455, 9.133, 16.173], [9.757, 7.3, 17.354]]}, "structure_after_r2SCAN": {"cell_angstrom": [10.5, 10.5, 30.0], "elements": "O O O O O O O O O O Si O O Si O Si O Si Si Si O O Si O Si Si O O O O O O O O O Si Si Si Si O O O O Si Si Si Si O O O O O O Si O Si Si Si O Si Si O O O Si O O O O O O O O O Hf O O Hf O O O O Hf Hf O Hf Hf O O O O O O O Hf Hf Hf O O O Hf O O O O Hf O O O O O Hf Hf O O O O Hf O O O Hf Hf O O Hf Hf O O O Hf O Hf O O Hf Hf O Hf O Hf O O O O O O Ge Ge O Ge O Ge Ge Ge O O O Y O O Y O O O O O", "tags": "11111101011001100110110011000111111010000000110010101101010001010100000021221212222211112112111112211221111222121222221121212211222221111121221111111111111111111111111", "positions_angstrom": [[1.67, 5.444, 12.074], [3.505, 7.012, 13.281], [0.09, 0.564, 13.753], [1.606, 0.445, 9.983], [9.857, 4.645, 11.274], [0.235, 3.692, 13.561], [4.453, 9.65, 7.159], [6.174, 5.874, 16.666], [8.537, 1.467, 6.71], [8.742, 7.023, 11.083], [3.222, 5.763, 12.224], [7.376, 3.233, 5.397], [0.946, 4.693, 7.399], [3.767, 2.865, 12.603], [5.844, 0.053, 10.977], [6.876, 3.673, 9.321], [5.668, 2.308, 6.922], [5.918, 2.238, 14.443], [1.813, 1.961, 10.556], [7.638, 4.477, 6.438], [7.467, 4.753, 10.344], [6.961, 2.122, 9.818], [7.037, 1.801, 6.182], [3.736, 7.984, 9.218], [9.279, 6.754, 18.767], [0.089, 10.327, 9.846], [4.227, 7.091, 6.811], [0.634, 2.072, 6.99], [2.06, 8.692, 7.292], [1.207, 8.815, 12.889], [3.919, 4.46, 12.89], [3.959, 5.982, 10.81], [6.973, 1.081, 14.562], [0.85, 2.041, 11.847], [10.071, 6.21, 13.436], [10.15, 5.696, 7.423], [-0.154, 9.713, 12.814], [1.544, 3.213, 7.728], [5.978, 0.838, 9.569], [6.539, 0.26, 5.805], [0.088, 8.867, 9.125], [5.784, 6.479, 8.788], [7.687, 3.846, 7.936], [4.573, 2.698, 8.048], [5.29, 9.293, 11.82], [4.82, 7.055, 9.956], [0.469, 8.68, 7.543], [9.09, 5.178, 6.298], [5.664, 7.949, 10.988], [5.279, 3.87, 8.963], [5.78, 9.004, 13.331], [10.352, 9.984, 6.767], [3.275, 2.415, 11.148], [0.827, 2.16, 13.514], [9.738, 0.863, 8.897], [0.196, 4.982, 12.606], [5.798, 6.813, 7.18], [8.882, 5.571, 10.379], [4.536, 1.378, 9.004], [9.944, 0.983, 7.297], [3.575, 8.362, 7.629], [9.964, 10.148, 11.311], [6.461, 5.6, 6.351], [6.4, 3.727, 14.921], [6.073, 9.755, 7.022], [4.182, 0.141, 18.805], [9.519, 5.755, 8.916], [6.605, 8.215, 6.87], [3.15, 3.108, 7.387], [6.627, 10.364, 8.438], [1.504, 2.949, 9.316], [10.481, 7.232, 7.026], [4.06, 1.547, 22.634], [1.035, 2.558, 19.95], [0.557, 8.268, 24.024], [0.555, 9.522, 22.44], [7.216, 8.322, 15.436], [5.806, 5.683, 22.923], [5.989, 3.068, 20.452], [0.56, 6.796, 22.636], [5.806, 4.309, 24.394], [7.553, 9.524, 22.441], [9.307, 5.685, 22.923], [4.059, 3.016, 24.025], [8.913, 10.206, 16.422], [0.482, 4.394, 20.274], [5.615, 7.249, 18.259], [0.071, 5.779, 18.847], [7.556, 6.799, 22.633], [6.125, 3.004, 17.72], [5.764, 5.536, 20.775], [0.56, 4.27, 22.444], [4.253, 5.36, 18.519], [4.898, 8.232, 16.584], [2.774, 2.522, 15.863], [0.781, 9.013, 20.381], [2.162, 1.215, 19.017], [2.309, 1.869, 24.451], [2.306, 4.31, 24.402], [2.267, 0.165, 20.792], [5.598, 1.608, 19.175], [9.302, 1.87, 24.451], [2.309, 7.12, 24.451], [5.842, 8.231, 20.179], [7.17, 8.73, 18.164], [7.518, 4.512, 20.334], [4.662, 1.742, 15.451], [5.806, 9.56, 24.399], [7.557, 1.552, 22.625], [4.057, 6.798, 22.632], [2.424, 6.698, 16.64], [9.304, 0.434, 22.924], [2.789, 8.628, 16.96], [5.806, 7.118, 24.45], [9.307, 7.12, 24.449], [4.063, 9.523, 22.438], [4.054, 4.271, 22.442], [2.306, 0.434, 22.923], [-0.018, 1.082, 18.165], [2.309, 8.029, 20.87], [0.556, 1.547, 22.64], [3.94, 9.18, 20.296], [4.059, 8.268, 24.023], [9.412, 0.199, 20.668], [2.307, 9.561, 24.392], [7.557, 3.018, 24.02], [4.169, 4.31, 20.332], [5.858, 0.215, 20.776], [7.557, 4.276, 22.438], [5.812, 1.867, 24.448], [7.556, 8.268, 24.024], [9.305, 4.312, 24.395], [5.809, 0.431, 22.923], [2.329, 5.099, 20.727], [7.774, 6.048, 18.948], [0.249, 0.369, 16.195], [7.446, 9.462, 20.154], [5.208, 2.273, 12.969], [0.557, 3.02, 24.028], [4.049, 4.361, 16.007], [2.308, 5.682, 22.928], [9.302, 9.561, 24.396], [9.381, 8.084, 19.825], [2.602, 2.339, 13.681], [8.94, 3.103, 19.724], [3.43, 9.314, 14.876], [7.272, 6.41, 13.352], [8.717, 7.163, 12.849], [9.23, 1.425, 19.343], [3.666, 9.512, 11.976], [8.288, 8.638, 16.734], [1.669, 9.511, 18.651], [5.804, 4.177, 16.51], [2.876, 8.741, 13.332], [2.991, 5.206, 17.261], [3.722, 2.58, 19.364], [7.591, 0.755, 18.965], [9.117, 8.806, 13.343], [5.764, 6.885, 14.614], [2.358, 0.969, 16.964], [0.868, 2.129, 15.255], [5.693, 10.001, 15.229], [1.995, 3.79, 17.331], [9.266, 5.36, 20.943], [3.793, 7.924, 18.725], [1.093, 9.188, 16.031], [9.357, 7.379, 17.251]]}, "run_times": ["melt and quench of 2 cells with the learned potential PET-MAD, 64 runs (167 atoms): 2,322 to 6,673 s each on 4 vCPUs (AMD EPYC, Intel Xeon).", "r²SCAN relaxation, 127 runs (167 atoms): 107 to 737 s each on 16 vCPUs (AMD EPYC, Intel Xeon).", "HSE06 single point, 4 runs (167 atoms): 471 to 529 s each on 16 vCPUs (AMD EPYC)."]}